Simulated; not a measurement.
{"formula": "Ca3Cu2O4I2", "space_group": "I4/mmm", "property": "relaxed structure and formation energy", "method": {"name": "r²SCAN+rVV10", "program": "dft", "known_error": "On layered crystals in our tests, it missed measured formation enthalpies by 0.08 eV per atom and volumes by 1.9% on average. Its competing phases and elements may have used any of our builds. Put on one zero, their energies agreed within 0.13 meV per atom in nine of ten, but about one magnetic run in fifty ended in another state."}, "notes": ["A learned potential took the relaxation's first steps, and DFT finished it. No distortion of lower symmetry was looked for, except any that an order of spins or orbitals brings, so the crystal may be unstable against one.", "The values with spin–orbit coupling rest on a further run, with no atom moved and the spins started along c. All the others leave it out.", "The hull is built from a list of measured and predicted phases of these elements, in the same method. Most of those were relaxed by a learned potential and then loosely by DFT, which in a few left the potential's cell as it was.", "In our tests the cohesive energies of 22 transition metals missed by 0.4 eV per atom on average, and a compound carries its elements' errors in proportion.", "A label such as Ca1 counts that element's sites, in the structure's order.", "The formation energy is relative to fcc Ca, fcc Cu, O₂ molecules and solid I₂.", "Our list of phases has no other structure of this formula, so none was compared.", "Its gap is called direct or indirect in the zone of the magnetic cell, which is twice as large as the crystal's primitive cell and folds its bands.", "Without a U, the gap in r²SCAN+rVV10 of a compound with moments on an open d shell can be several times too narrow.", "r²SCAN+rVV10 can choose the wrong magnetic order, or give one to a crystal that really has none."], "structure": {"cell": {"a": 3.875, "c": 25.627}, "sites": [["Ca", "2a", 0, 0, 0], ["Ca", "4e", 0, 0, 0.1202], ["Cu", "4e", 0, 0, 0.4394], ["O", "8g", 0, 0.5, 0.0615], ["I", "4e", 0, 0, 0.3135]], "relaxed_in": "r²SCAN+rVV10", "before_relaxation": {"source": "a calculated one, made by putting other elements into a structure from the Materials Project or the Crystallography Open Database and relaxing it with the learned potential PET-OMat", "space_group": "I4/mmm", "cell": {"a": 3.918, "c": 26.775}, "sites": [["Ca", "2a", 0, 0, 0], ["Ca", "4e", 0, 0, 0.1172], ["Cu", "4e", 0, 0, 0.4405], ["O", "8g", 0, 0.5, 0.0604], ["I", "4e", 0, 0, 0.3182]]}}, "values": {"formation_energy_eV_per_atom": -2.013, "energy_above_hull_meV_per_atom": 0, "cohesive_energy_eV_per_atom": 4.67, "band_gap_eV": 0.5, "gap_is_direct": false, "least_direct_gap_eV": 0.73, "density_g_per_cm3": 4.88, "volume_Å3_per_atom": 17.49, "magnetic_order": "antiferromagnetic", "kind_of_order_is_decided_in_this_method": true, "net_moment_μB_per_formula_unit": 0.0, "formation_energy_with_spin_orbit_eV_per_atom": -2.008, "band_gap_with_spin_orbit_eV": 0.5, "dimensions_of_bonding": 2, "is_polar": false, "nearest_neighbours_Å": {"Cu–O": 1.94, "Ca–O": 2.45, "Ca–I": 3.22}, "neighbours": {"Ca1": "8 O at 2.50 Å [CaO₈ cube]", "Ca2": "4 O at 2.45 Å, 1 Ca at 3.08 Å, 4 Cu at 3.14 Å and 4 I at 3.22 Å [CaO₄I₄ square antiprism]", "Cu": "4 O at 1.94 Å, 1 Cu at 3.11 Å, 8 Ca (4 at 3.14 and 4 at 3.15 Å) and 1 I at 3.23 Å", "O": "2 Cu at 1.94 Å (179° apart) and 4 Ca (2 at 2.45 and 2 at 2.50 Å)", "I": "4 Ca at 3.22 Å and 1 Cu at 3.23 Å"}, "lowest_mixture_of_other_formulas": [{"formula": "Ca2CuO3", "space_group": "Immm", "share_of_atoms": 0.436, "formation_energy_eV_per_atom": -2.473, "structure_is_from": "the Materials Project"}, {"formula": "CaCu3O4", "space_group": "Pm-3n", "share_of_atoms": 0.291, "formation_energy_eV_per_atom": -1.45, "structure_is_from": "the Materials Project"}, {"formula": "CaI2", "space_group": "P-3m1", "share_of_atoms": 0.273, "formation_energy_eV_per_atom": -1.849, "structure_is_from": "the Materials Project"}], "energy_above_that_mixture_meV_per_atom": -7}, "notes_on_the_results": {"notes": ["Through its 8 O, Ca1 shares faces with 2 Ca, edges with 4 Ca and 8 Cu, and corners with 8 Ca. Through its 4 O and 4 I, Ca2 shares faces with 5 Ca and 4 Cu, and corners with 8 Ca. Through its 4 O and 1 I, Cu shares faces with 4 Ca, edges with 4 Ca, and corners with 4 Cu (Cu–O–Cu 179°).", "The strongest bonds, judged by their lengths, form layers, and the shortest contact between those is I–I at 4.25 Å.", "The relaxed crystal is itself among the listed phases, one from our own calculations."]}, "run_times": {"relaxation_and_ground_state": ["r²SCAN+rVV10 single point, 7 runs (11 atoms): from 8 s (128 k-points, light settings) to 18 s (128 k-points, spin-polarised, light settings) on 4 vCPUs (AMD EPYC), summing to 90 s.", "r²SCAN+rVV10 single point, 6 runs (22 atoms, spin-polarised, light settings): from 8 s (64 k-points) to 18 s (100 k-points) on 16 vCPUs (AMD EPYC), summing to 70 s.", "r²SCAN+rVV10 relaxation, 7 runs: from 11 s (11 atoms, 484 k-points, 3 steps) to 23 s (22 atoms, 100 k-points, spin-polarised, 5 steps) on 16 vCPUs (AMD EPYC), summing to 2.1 min.", "r²SCAN+rVV10 single point with band energies, 7 runs (22 atoms, spin-polarised): from 12 s (30 k-points, bands at 12 k-points) to 58 s (100 k-points, bands at 91 k-points) on 16 vCPUs (AMD EPYC), summing to 3.7 min.", "r²SCAN+rVV10+SOC single point with band energies (22 atoms, 30 k-points, bands at 12 k-points): 40 s on 16 vCPUs (AMD EPYC).", "Together these used 2.1 vCPU-hours."]}}